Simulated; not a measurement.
{"material": "amorphous W₆₄N₃₆", "nominal_atomic_percent": {"N": 36.0, "W": 64.0}, "how_its_cells_were_made": "The learned potential PET-MAD-S 1.6 cooled 6 melts of about 100 atoms (starting temperature 4200 to 4500 K) at 92 to 98 K/ps, with its pressure corrected to DFT's, to 45% of their starting temperature, and then to 300 K in a few ps. VASP, in r²SCAN at one k-point, without spin, then relaxed each glass's atoms and volume at 0 K. Springs keep nitrogen atoms from pairing while a cell is hot, so a real melt might lose that nitrogen as gas. So fast a quench leaves more disorder than a real glass has, and the composition may really crystallise or unmix.", "cells": 6, "density": {"method": "The volume that VASP's r²SCAN gave after the learned potential's quench.", "known_error": "Against 31 measured amorphous metals it was 3% high on average, and its root-mean-square error in a change was 9%.", "g_per_cm3": 15.5}, "resistivity": {"method": "Calculated by the Kubo–Greenwood formula, in r²SCAN without spin, by our plane-wave PAW DFT code, at 500 eV on a shifted 3×3×3 mesh. The formula's delta function is broadened to a half-width of 0.1 eV at 1/e of its height. The cells' conductivities are averaged over the axes and then over the cells. The structure is VASP's relaxed one, with no thermal motion, so the temperature enters only by the Fermi function. Spin–orbit coupling, localisation beyond the cell, and a real sample's impurities, voids and surfaces are left out.", "known_error": "It narrowly missed our bar on 93 measured amorphous metals with under 40% of Mn, Fe and Co. It was about 10% low on average, and the root-mean-square error of the logarithm was 26% (32% among films), against 53% for one constant. By a split made afterwards, the 71 that are based on transition metals give 21% against 28%, with 83% of clearly different pairs in the right order, where our bar is 85%. All ten that measure over 300 µΩ cm came out at 0.4 to 0.7 of that. Only one of the 93 held nitrogen, and none was a boride or phosphide of an early transition metal.", "numerical_tests": "In tests on other cells, a 4×4×4 mesh moved seven resistivities by −2 to +7%. In PBEsol, 200 atoms moved three glasses' by about 1%, and raised a better conductor's by 19%. Our own sum on VASP's matrix elements agreed within 3% in three cells, in r²SCAN and PBEsol.", "cautions": ["Some of these results are doubtful; see the notes after them."], "at_300_k_microohm_cm": 239.0, "its_standard_error_over_the_cells": 9.0, "by_cell_microohm_cm": {"1": 254.0, "2": 203.0, "3": 258.0, "4": 248.0, "5": 259.0, "6": 222.0}, "at_other_broadenings_microohm_cm": {"0.05 eV": 257.0, "0.2 eV": 218.0, "0.4 eV": 198.0}, "notes_on_the_results": {"cautions": ["In cells 1, 2, 3, 4, 5 and 6, the program found no broadening at which the conductivity is level at 300 K.", "The ten checked alloys that were calculated at over 200 µΩ cm came out at 0.5 to 1.4 of their measured values, and mostly too low."]}}, "thermal_conductivity": {"method": "The electrons' part is from the same Kubo–Greenwood sums, in r²SCAN without spin, by our plane-wave PAW DFT code. The vibrations' part is by the harmonic theory of Allen and Feldman, in r²SCAN without spin, by our plane-wave PAW DFT code. That relaxed the atoms of cells 1 and 2 again, and found the force constants by perturbation theory, at 500 eV and Γ with the levels smeared by 0.2 eV. They were interpolated to 4×4×4 wavevectors, and the theory's delta function was given a standard deviation of 0.6 meV. The structure is frozen at every temperature. Anharmonicity and the long free paths of sound waves are left out.", "known_error": "It failed our check on 17 totals from laboratories, with a root-mean-square error of the logarithm of 44%, against 42% for a guess from one resistivity for all. Without one paper's three Fe–Sn films, whose values are indirect, those are 27 and 39%. By a split made afterwards, the seven non-magnetic ones, all bulk glasses of Zr or Pd, give 9 and 15%, but are too few to judge by. The electrons' part has the resistivity's error. In five non-magnetic glasses the vibrations' part was 0.4 to 0.8 of what the measured total leaves after the Wiedemann–Franz law. Only room temperature was compared.", "total_at_300_k_w_per_m_k": 3.71, "electrons_part_at_300_k_w_per_m_k": 3.18, "their_lorenz_number_v2_per_k2": 2.53e-08, "vibrations_part_at_300_k_w_per_m_k": 0.53, "total_by_temperature_w_per_m_k": {"100 K": 1.44, "150 K": 2.03, "200 K": 2.59, "250 K": 3.15, "300 K": 3.71, "400 K": 4.84, "500 K": 6.0, "600 K": 7.18}}, "thermopower": {"method": "The same Kubo–Greenwood sums, in r²SCAN without spin, by our plane-wave PAW DFT code.", "known_error": "It isn't converged in the mesh or the broadening, and halving or doubling that flipped its sign in about a third of 270 alloys. In three papers' nine glasses, eight of them based on Ca or Ga, its sign was right, and its root-mean-square error was 4 µV/K, against 6 for guessing zero. It didn't follow their changes with composition.", "at_300_k_microvolt_per_k": 1.5, "its_standard_error_over_the_cells": 2.0, "at_other_broadenings_microvolt_per_k": {"0.05 eV": 2.7, "0.2 eV": -0.8}}, "density_of_states": {"method": "Our sums over the same levels, in r²SCAN without spin, by our plane-wave PAW DFT code, each broadened by exp(−x²/s²) with s = 0.15 eV, and counting both spins.", "known_error": "It wasn't checked against measurements. A measured Sommerfeld coefficient is larger than the bare one, by the electrons' coupling to vibrations and spins.", "at_the_fermi_level_per_ev_and_atom": 0.41, "bare_sommerfeld_coefficient_mj_per_k2_and_mole_of_atoms": 0.97, "by_depth_below_the_fermi_level_per_ev_and_atom": {"0.5 eV": 0.49, "1 eV": 0.54, "1.5 eV": 0.59, "2 eV": 0.64, "2.5 eV": 0.68, "3 eV": 0.7, "3.5 eV": 0.65, "4 eV": 0.59, "4.5 eV": 0.53, "5 eV": 0.5, "5.5 eV": 0.49, "6 eV": 0.55, "6.5 eV": 0.59, "7 eV": 0.61, "7.5 eV": 0.58, "8 eV": 0.49}}, "thermodynamics": {"method": "Our harmonic sums over the modes of cells 1 and 2, in r²SCAN without spin, by our plane-wave PAW DFT code, at constant volume and with no part for electrons or spins.", "known_error": "They weren't checked against measurements. They leave out anharmonicity, expansion, the glass transition and the configurational entropy.", "heat_capacity_j_per_g_k": {"100 K": 0.0969, "150 K": 0.125, "200 K": 0.144, "250 K": 0.158, "300 K": 0.168, "400 K": 0.18, "500 K": 0.188, "600 K": 0.192}, "vibrational_entropy_at_300_k_j_per_k_and_mole_of_atoms": 26.9, "zero_point_energy_mev_per_atom": 53.2}, "run_times": ["r²SCAN ground state and Kubo–Greenwood sums in our DFT code, 6 runs (100 atoms): 115 to 145 s each on 16 vCPUs (AMD EPYC).", "r²SCAN relaxation, perturbation theory and Allen–Feldman sums in our DFT code, 2 runs (100 atoms): 589 to 598 s each on 16 vCPUs (AMD EPYC)."]}